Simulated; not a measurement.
{"formula": "AgRh2Te4", "space_group": "Fd-3m", "property": "Bader charges", "method": {"name": "r²SCAN+rVV10, with Bader's analysis of the density", "program": "our DFT code", "known_error": "In our tests on over 100 crystals, our DFT code's and VASP's mean charges of an element differed by 0.01 e in the median, and by about 0.3 e at most, in perchlorates, where our DFT code's match a calculation with all the electrons."}, "notes": ["A Bader charge is not an oxidation state: in a salt it's usually smaller, and in an alloy it also counts how the atoms share the space.", "Our own script averages the atoms' charges, and gives any maximum of the density on a bond between two like atoms of a non-metal or metalloid to those atoms.", "Electrons between the atoms, as in an electride, count as an atom's unless the density has a maximum there.", "The values leave out spin–orbit coupling."], "values": {"mean_charges_e": {"Ag": 0.07, "Rh": -0.17, "Te": 0.07}, "mean_basin_volumes_Å3": {"Ag": 24.9, "Rh": 17.8, "Te": 29.1}}, "structure": {"origin_choice": 2, "cell": {"a": 11.225}, "sites": [["Ag", "8a", 0.125, 0.125, 0.125], ["Rh", "16d", 0.5, 0.5, 0.5], ["Te", "32e", 0.2648, 0.2648, 0.2648]], "relaxed_in": "r²SCAN+rVV10", "starting_structure": "a calculated one from the Alexandria database"}, "ground_state": {"method": "r²SCAN+rVV10", "program": "our DFT code", "energy_above_hull_meV_per_atom": 35, "magnetic_order": "none"}, "run_times": {"this_property": ["Our DFT code, r²SCAN+rVV10 single point with Bader charges (14 atoms, 7×7×7 k-mesh): 78 s on 4 vCPUs (Intel Xeon)."]}}